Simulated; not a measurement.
{"formula": "Rb2YIO6", "space_group": "R-3m", "property": "orbital make-up of the electronic states", "method": {"name": "r²SCAN, with Löwdin's projections of the states", "program": "our DFT code", "known_error": "In our tests on 61 crystals, our DFT code and VASP agreed within 0.05 eV on a centre and 1 point on a share nine times in ten, but another choice of orbitals often changes a share by 10 to 60% of itself, and typically moves a centre by 0.1 eV, or by 0.3 for an early metal's d and 0.7 for a metal's p."}, "notes": ["Our DFT code projects the states on free atoms' orbitals, made orthogonal by Löwdin's method, and our own script averages over energy, so counts and shares are approximate.", "A shell's centre is the mean energy of the middle 80% of its filled states, over all its element's atoms, and its marks are the means around their 10% and 90% points. Its count includes its share of the bonds, so a formally empty shell has one too.", "What a shell has below the lowest energy that is counted, as in the 2s bands of N, O and F, is left out, so its count can be short.", "Energies are from the valence-band top, and states are counted down to −12 eV, or −17 for Rb 4p. A shell may have gaps between its marks, so its centre is a mean and needn't be a level. Weight in a distant band can pull a mark far out, and the centre too.", "The shares of the highest filled and the lowest empty state are means over any states that are degenerate with them. Those within 0.3 eV can differ, since a flatter band nearby can outweigh that state.", "The d shell of Y is wide enough to take in part of the neighbours' states, so its weight in the filled states can be too high.", "These states are calculated without spin–orbit coupling, which would split I 5p and Rb 4p.", "The remaining notes are on the crystal's structure and ground state.", "The gap in r²SCAN is typically 20 to 30% too narrow, by our tests."], "caution": "Some of these results are doubtful; see the notes after them.", "structure": {"cell": {"a": 6.14, "c": 29.706}, "sites": [["Rb", "6c", 0, 0, 0.1326], ["Rb", "6c", 0, 0, 0.2704], ["Y", "6c", 0, 0, 0.4002], ["I", "3a", 0, 0, 0], ["I", "3b", 0, 0, 0.5], ["O", "18h", 0.1402, 0.8598, 0.4609], ["O", "18h", 0.1455, 0.8545, 0.0362]], "relaxed_in": "r²SCAN", "starting_structure": "a calculated one from the Alexandria database"}, "values": {"filled_shells": {"Rb 4p": {"electrons_per_atom": 5.9, "centre_eV": -9.05, "lower_mark_eV": -9.6, "upper_mark_eV": -8.4}, "Y 4d": {"electrons_per_atom": 1.2, "centre_eV": -3.2, "lower_mark_eV": -7.6, "upper_mark_eV": -1.4}, "I 5p": {"electrons_per_atom": 1.4, "centre_eV": -6.08, "lower_mark_eV": -6.6, "upper_mark_eV": -5.5}, "O 2p": {"electrons_per_atom": 5.0, "centre_eV": -2.27, "lower_mark_eV": -5.6, "upper_mark_eV": -0.7}}, "shares_within_0.3_eV_of_the_valence_band_top_percent": {"O 2p": 99, "the rest": 1}, "shares_within_0.3_eV_of_the_conduction_band_bottom_percent": {"O 2p": 44, "Y 4d": 12, "the rest": 44}, "shares_of_the_highest_filled_state_percent": {"O 2p": 99, "the rest": 1}, "shares_of_the_lowest_empty_state_percent": {"O 2p": 38, "Y 4d": 10, "the rest": 52}}, "ground_state": {"method": "r²SCAN", "program": "our DFT code", "energy_above_hull_meV_per_atom": 27, "magnetic_order": "none"}, "notes_on_the_results": {"notes": ["The highest energy at which Rb 4p holds most of the states is −8.43 eV, and the next band begins 1.80 eV above that.", "The rest of the states lies in shells that aren't named, such as most elements' outer s, or in no orbital, as between the atoms. At the conduction-band bottom it is so large that the named shells are a poor description. Most metals' empty p shells aren't projected on, so their neighbours' counts and shares take in part of that weight.", "The remaining notes are on the crystal's structure and ground state.", "The crystal lies 27 meV per atom above another structure of this formula, one from our own calculations in space group Fm-3m."]}, "run_times": {"this_property": ["Our DFT code, r²SCAN single point with density of states (20 atoms, 5×5×5 k-mesh, 11×11×11 k-mesh for the density of states): 45 s on 16 vCPUs (Intel Xeon)."]}}